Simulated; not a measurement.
{"material": "amorphous La₄₉Hf₃₁Al₂₀ oxide", "family": "amorphous high-κ oxides", "design": {"base": "La", "second": "Al", "second_percent": 20, "third": "Hf", "third_percent": 31, "fourth": null, "fourth_percent": 0, "nitrogen": 0}, "nominal_atomic_percent": {"Al": 7.53, "Hf": 11.68, "La": 18.46, "O": 62.34}, "method": "One cell of this glass, which learned potentials quenched from the melt and DFT then relaxed. One cell's values scatter about the glass's. Springs kept the hot anions from pairing. So fast a quench leaves more disorder than a real glass has, and the composition may really crystallise or unmix. VASP then calculated the cells in r²SCAN+rVV10 at one k-point, without spin. A cell counts as relaxed if no force is over 0.15 eV/Å. A learned potential proposes how the ions follow a strain or a field, and directions in which it slides are pinned. That can leave one cell's modulus a fifth too high. The moduli are Voigt's averages, an upper bound. Neighbours are counted within 1.32 times the cation's usual distance to its three nearest anions, and their means are over the cations. The mean bond length averages each kind of bond's median. The formation energy is from the elements' crystals and molecules, whose runs had their own cutoff and k-meshes, with no correction. The electrons' responses are plain r²SCAN's. The spectrum is of independent electrons on a finer mesh, with the empty bands raised by HSE06's shift. Tauc's line is fitted where α is 30,000 to 200,000 per cm, and no gap is given where it ends well below the cells' lowest transitions. The index is at 633 nm, from ε∞ in a finite field, with that spectrum's dispersion.", "check_against_measurements": {"summary": "Against measurements on dense films and bulk glasses of oxides and oxynitrides, this method's mean error, and its root-mean-square error in a change, were: density 1% low and 5% (45 cases); Young's modulus 18% low and 21% (29 cases); index 1% high and 3% (34 cases); dielectric constant κ 3% low and 37% (76 cases); Tauc gap 13% low and 23% (31 cases, and 1 with no value). Over amorphous materials of all sorts, they were 1% high and 2% for 50 bond lengths, and 1% high and 13% for 53 coordination numbers. No formation energy or thermal conductivity was compared.", "properties": {"density": {"bar": "met", "least_change_taken_as_resolved": "12%"}, "Young's modulus": {"bar": "missed, with an error in a change of 21% (23% among films), against a bar of 11% and 64% for predicting no change", "least_change_taken_as_resolved": "26%"}, "refractive index": {"bar": "missed, with an error in a change of 4.1% among films, against a bar of 3.5% and 19% for predicting no change", "least_change_taken_as_resolved": "7%"}, "dielectric constant κ": {"bar": "missed, with an error in a change of 37% (45% among films), against a bar of 15% and 90% for predicting no change", "least_change_taken_as_resolved": "57%"}, "Tauc gap": {"bar": "missed, with an error in a change of 23%, against a bar of 9% and 39% for predicting no change", "least_change_taken_as_resolved": "26%"}, "mean bond length": {"bar": "missed, with an error in a change of 2.7% among films, against a bar of 2% and 22% for predicting no change", "least_change_taken_as_resolved": "4%"}, "mean coordination number": {"bar": "missed, with an error in a change of 13% (15% among films), against a bar of 10% and 69% for predicting no change", "least_change_taken_as_resolved": "17%"}}}, "known_limit": "In the comparison with measurements, five of nine films with much La or Zr had a calculated κ of 1.6 to 1.8 times the measured one, though two of LaLuO₃ had a third too little. So a rise in κ that comes from adding either may not be real.", "atoms_in_the_cell": {"Al": 8, "Hf": 11, "La": 18, "O": 61}, "density_g_per_cm3": 6.511, "youngs_modulus_gpa": 88.452, "mean_coordination": 6.0, "mean_bond_length_angstrom": 2.271, "formation_energy_ev_per_atom": -3.646, "bulk_modulus_gpa": 100.062, "shear_modulus_gpa": 32.695, "failures": [], "structure_from_the_learned_potential": {"cubic_cell_side_angstrom": 11.327, "positions_angstrom": {"Al": [[1.152, 4.365, 8.598], [3.545, 9.263, 6.316], [0.814, 9.534, 4.325], [9.205, 5.855, 4.706], [10.554, 6.673, 9.826], [3.628, 2.789, 5.482], [8.584, 2.684, 4.463], [9.26, 9.856, 3.893]], "Hf": [[0.088, 9.123, 1.137], [10.327, 3.768, 1.553], [0.959, 6.252, 3.093], [6.905, 5.628, 9.436], [6.904, 8.884, 10.002], [8.243, 10.845, 1.063], [2.791, 3.01, 1.97], [1.774, 5.696, 0.237], [3.251, 9.648, 2.808], [4.309, 6.076, 7.49], [9.279, 4.834, 7.453]], "La": [[5.348, 11.286, 8.027], [4.12, 3.133, 9.968], [4.325, 5.612, 4.052], [0.257, 3.373, 4.865], [1.873, 0.914, 7.631], [10.172, 9.746, 9.477], [8.381, 7.023, 1.683], [6.762, 3.524, 1.798], [6.433, 3.088, 6.856], [6.28, 0.032, 4.563], [4.836, 7.309, 0.987], [0.86, 6.818, 6.607], [4.688, 0.283, 0.522], [0.928, 1.193, 10.987], [2.869, 8.964, 9.72], [9.349, 0.093, 6.635], [8.126, 2.109, 10.06], [7.166, 7.834, 6.328]], "O": [[11.245, 7.794, 8.625], [8.648, 3.016, 8.001], [7.124, 1.158, 0.814], [1.012, 9.885, 10.773], [4.524, 1.506, 6.304], [1.809, 5.403, 4.716], [1.593, 2.745, 9.015], [3.31, 0.787, 9.839], [3.035, 7.773, 7.159], [3.618, 9.468, 0.851], [1.189, 10.016, 2.658], [5.98, 1.919, 9.032], [5.876, 5.663, 2.187], [4.38, 4.273, 6.142], [9.702, 6.538, 6.258], [2.494, 1.137, 1.32], [11.072, 0.241, 8.394], [8.81, 4.227, 5.379], [1.368, 7.582, 1.461], [3.229, 6.783, 10.693], [0.058, 5.488, 1.298], [6.853, 4.014, 10.658], [5.174, 6.763, 5.832], [2.227, 3.751, 0.089], [5.704, 7.277, 8.641], [11.307, 4.506, 7.268], [8.671, 4.859, 1.204], [6.958, 7.03, 10.918], [4.035, 7.893, 3.134], [9.828, 1.773, 5.3], [7.196, 0.696, 6.72], [10.324, 2.551, 11.323], [5.204, 4.701, 8.709], [7.329, 5.429, 7.407], [9.805, 8.898, 2.481], [10.7, 10.297, 4.876], [2.467, 5.328, 7.974], [0.504, 5.428, 9.917], [1.975, 2.363, 5.864], [10.189, 10.8, 0.492], [0.633, 7.8, 4.358], [5.239, 9.693, 6.073], [2.713, 5.355, 2.102], [8.146, 9.712, 5.258], [3.112, 10.296, 7.706], [9.119, 2.853, 2.839], [4.629, 2.749, 0.953], [8.082, 8.852, 8.383], [2.469, 9.757, 4.961], [4.644, 11.014, 2.901], [8.274, 11.08, 3.061], [0.785, 3.118, 2.575], [5.164, 9.781, 9.932], [9.114, 5.766, 9.296], [3.744, 3.115, 3.75], [10.213, 7.826, 11.172], [10.537, 5.384, 3.673], [7.993, 6.852, 4.021], [6.865, 2.419, 4.414], [7.069, 9.224, 0.861], [7.983, 10.727, 10.205]]}}, "structure_relaxed_by_dft": {"cubic_cell_side_angstrom": 11.299, "positions_angstrom": {"Al": [[1.147, 4.338, 8.595], [3.527, 9.212, 6.281], [0.8, 9.528, 4.319], [9.21, 5.843, 4.701], [10.538, 6.653, 9.809], [3.603, 2.793, 5.458], [8.564, 2.671, 4.435], [9.225, 9.864, 3.905]], "Hf": [[0.064, 9.118, 1.146], [10.3, 3.791, 1.526], [0.982, 6.259, 3.075], [6.944, 5.585, 9.434], [6.887, 8.831, 9.967], [8.201, 10.817, 1.075], [2.812, 3.035, 1.938], [1.772, 5.707, 0.225], [3.218, 9.657, 2.8], [4.33, 6.046, 7.491], [9.275, 4.779, 7.414]], "La": [[5.288, 11.228, 8.021], [4.033, 3.116, 9.875], [4.331, 5.616, 4.046], [0.234, 3.362, 4.796], [1.838, 0.899, 7.571], [10.141, 9.708, 9.467], [8.334, 7.025, 1.721], [6.757, 3.512, 1.764], [6.407, 3.053, 6.865], [6.238, 0.03, 4.567], [4.812, 7.328, 0.985], [0.882, 6.772, 6.582], [4.682, 0.286, 0.498], [0.903, 1.191, 10.986], [2.801, 8.959, 9.703], [9.301, 0.125, 6.645], [8.137, 2.03, 10.01], [7.186, 7.804, 6.33]], "O": [[0.006, 7.769, 8.641], [8.67, 2.938, 7.945], [7.088, 1.159, 0.823], [0.986, 9.9, 10.771], [4.47, 1.503, 6.305], [1.82, 5.4, 4.703], [1.56, 2.705, 8.996], [3.276, 0.737, 9.784], [3.039, 7.71, 7.104], [3.575, 9.463, 0.844], [1.155, 10.022, 2.653], [5.927, 1.889, 9.031], [5.86, 5.659, 2.182], [4.352, 4.263, 6.156], [9.692, 6.511, 6.261], [2.502, 1.148, 1.327], [11.023, 0.234, 8.382], [8.847, 4.205, 5.35], [1.373, 7.587, 1.431], [3.233, 6.786, 10.644], [0.057, 5.516, 1.287], [6.961, 3.964, 10.619], [5.197, 6.736, 5.827], [2.211, 3.755, 0.065], [5.769, 7.26, 8.601], [0.012, 4.497, 7.243], [8.645, 4.882, 1.227], [6.947, 6.99, 10.91], [3.986, 7.889, 3.129], [9.804, 1.753, 5.266], [7.14, 0.68, 6.742], [10.261, 2.561, 11.273], [5.223, 4.693, 8.74], [7.326, 5.352, 7.383], [9.769, 8.903, 2.498], [10.662, 10.269, 4.905], [2.511, 5.27, 8.042], [0.488, 5.389, 9.906], [1.945, 2.359, 5.816], [10.141, 10.783, 0.494], [0.63, 7.792, 4.342], [5.215, 9.66, 6.061], [2.723, 5.357, 2.071], [8.093, 9.705, 5.243], [3.046, 10.23, 7.664], [9.116, 2.859, 2.823], [4.613, 2.778, 0.896], [8.095, 8.844, 8.36], [2.46, 9.738, 4.939], [4.643, 10.996, 2.876], [8.244, 11.083, 3.067], [0.79, 3.149, 2.524], [5.135, 9.709, 9.909], [9.114, 5.759, 9.239], [3.753, 3.13, 3.73], [10.177, 7.81, 11.148], [10.529, 5.392, 3.652], [7.981, 6.838, 4.043], [6.847, 2.421, 4.436], [7.019, 9.197, 0.864], [7.951, 10.695, 10.186]]}}, "run_times": ["melt and quench on the learned potential PET-MAD-S 1.6 (with VASP's single points, to correct its pressure), 6 runs (98 to 101 atoms): 6,155 to 6,948 s each on 4 vCPUs (AMD EPYC).", "r²SCAN+rVV10 relaxation in VASP, 6 runs (98 to 101 atoms): 419 to 3,150 s each on 16 vCPUs (AMD EPYC, Intel Xeon).", "r²SCAN response to a field in VASP, 4 runs (98 to 101 atoms): 2,675 to 4,032 s each on 16 vCPUs (AMD EPYC, Intel Xeon).", "r²SCAN+rVV10 force constants in VASP, 4 runs (98 to 101 atoms): 1,443 to 2,608 s each on 16 vCPUs (AMD EPYC, Intel Xeon).", "r²SCAN+rVV10 elastic constants in VASP, 6 runs (98 to 101 atoms): 1,649 to 4,802 s each on 16 vCPUs (AMD EPYC, Intel Xeon).", "HSE06 levels in VASP, 4 runs (98 to 101 atoms): 333 to 574 s each on 16 vCPUs (AMD EPYC, Intel Xeon).", "r²SCAN optical spectrum in VASP, 4 runs (98 to 101 atoms): 905 to 1,526 s each on 16 vCPUs (AMD EPYC, Intel Xeon)."]}